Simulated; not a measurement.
{"formula": "TlCeO(PO4)", "space_group": "C2/c", "property": "electric field gradients and quadrupole couplings", "method": {"name": "r²SCAN", "program": "dft", "known_error": "In our tests on 74 crystals, 83 quadrupole couplings of various elements lay typically 10% from the measured ones, and within 25% four times in five, though small ones can be far off."}, "notes": ["The gradients are for atoms at rest. Vzz is the tensor's principal value of largest size. A coupling is the size of eQVzz/h, for the isotope's tabulated quadrupole moment Q (Stone, IAEA, INDC(NDS)-0833, 2021). A site's number counts its element's sites in the structure's order.", "Spin–orbit coupling is left out, which can move the gradients at and beside Tl and Ce. In our tests it moved some heavy elements' by next to nothing, and Bi's in Bi₂Se₃ by over half.", "We haven't compared a gradient at Tl with measurement, so the known error doesn't cover it.", "The remaining notes are on the crystal's structure and ground state.", "The gap in r²SCAN is typically 20 to 30% too narrow, by our tests.", "With spin–orbit coupling a gap in r²SCAN is usually too narrow, so it needn't be nearer the real one than the gap without."], "structure": {"cell": {"a": 7.315, "b": 9.84, "c": 7.941, "beta": 115.78}, "sites": [["Tl", "4e", 0, 0.3341, 0.25], ["Ce", "4a", 0, 0, 0], ["P", "4e", 0, 0.6893, 0.25], ["O", "4e", 0, 0.0686, 0.25], ["O", "8f", 0.0763, 0.2189, 0.6344], ["O", "8f", 0.1746, 0.4024, 0.8824]], "relaxed_in": "r²SCAN", "starting_structure": "a calculated one from the Alexandria database"}, "values": {"sites": {"Tl": {"Vzz_1e21_V_per_m2": -14.0, "asymmetry": 0.74}, "Ce": {"Vzz_1e21_V_per_m2": 25.2, "asymmetry": 0.54}, "P": {"Vzz_1e21_V_per_m2": 0.59, "asymmetry": 0.19}, "O1": {"Vzz_1e21_V_per_m2": -1.53, "asymmetry": 0.71, "Vzz_axis": "at 87° to its shortest bond (to Ce)", "isotope": "17O", "quadrupole_coupling_size_MHz": 0.947, "highest_NQR_line_MHz": 0.263}, "O2": {"Vzz_1e21_V_per_m2": 8.66, "asymmetry": 0.04, "Vzz_axis": "towards a neighbouring P", "isotope": "17O", "quadrupole_coupling_size_MHz": 5.36, "highest_NQR_line_MHz": 1.61}, "O3": {"Vzz_1e21_V_per_m2": 8.78, "asymmetry": 0.04, "Vzz_axis": "towards a neighbouring P", "isotope": "17O", "quadrupole_coupling_size_MHz": 5.44, "highest_NQR_line_MHz": 1.63}}}, "ground_state": {"method": "r²SCAN", "program": "dft", "energy_above_hull_meV_per_atom": 52, "magnetic_order": "none"}, "notes_on_the_results": {"notes": ["By Löwdin's projections, O1's p orbital along the axis of Vzz holds 1.64 electrons, and the two across it 1.54 each on average; O2's p orbital along the axis of Vzz holds 1.53 electrons, and the two across it 1.75 each on average; O3's p orbital along the axis of Vzz holds 1.53 electrons, and the two across it 1.76 each on average. These counts move charge from anions to cations, so they compare only between sites with like neighbours, and to about 0.03 electron. In our tests such counts followed large changes of a gradient, but not always those of about 10%."]}, "run_times": {"this_property": ["r²SCAN single point with electric field gradients (16 atoms, 180 k-points): 23 s on 16 vCPUs (Intel Xeon).", "r²SCAN single point (16 atoms, 180 k-points): 74 s on 16 vCPUs (Intel Xeon).", "Together these used 26 vCPU-minutes."]}}